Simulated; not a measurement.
{"formula": "PbSe", "space_group": "Fm-3m", "property": "a dopant's or impurity's charge states, levels and formation energy", "of": {"defect": "P on Se's site"}, "series": ["Guests on Se's site in PbSe (Fm-3m)", "P on Se's site in different crystals"], "results": {"r²SCAN+rVV10": {"method": {"name": "r²SCAN+rVV10 supercell at one k-point, searched from several starting structures in PBEsol, corrected for its size, and set against HSE06's band edges, with the energies of the states that are stable or nearly so from a larger supercell of 128 atoms at four k-points", "program": "VASP 6.6.1 for the supercells and the alignment of the band edges, and our DFT code for the host's permittivities, gap in HSE06 and competing phases, with our own scripts for the search, the relaxations and the size correction", "known_error": "As it's run here, 23 levels of single acceptors were 0.20 eV from measured ones on average, or 48% of their mean depth, and mostly too deep. It gave no value for 1 more, which may be the harder ones. For impurities of all sorts it missed our pass mark in Ge, since it lacked over a fifth of the levels and it often mistook the change from one guest to another: 29 levels were 24% of the gap off on average, and mostly too high. The tests of the method as it's run here weren't blind: the calculation, and our rules for which values count, were refined after results on those cases had been seen, though nothing was fitted to them. With earlier builds and no larger supercell, a blind test missed our pass mark on 15 acceptors, whose depths were 0.20 eV from measured ones on average (75% of the mean depth), and mostly too large. Formation energies were checked only for 8 interstitial 3d metals in Si, and were 0.43 eV (16%) from measured ones on average, and mostly too low.", "formation_energies": "They are VASP's, all lowered by 0.01 eV, which is our DFT code's difference from it on single points at a charge of −1, each with its own elements. That is because VASP's PAW files here are lighter."}, "values": {"host_band_gap_in_HSE06_eV": 0.72, "stable_charges": [0, -1], "transition_levels": [{"charges": "0/-1", "rests_on": "a hydrogen-like model with r²SCAN's band mass", "above_valence_band_eV": 0.0, "below_conduction_band_eV": 0.72, "kind": "shallow acceptor"}], "formation_energy_with_fermi_level_at_valence_band_top_eV": {"0": 0.61, "-1": 0.61}, "formation_energy_with_fermi_level_in_mid_gap_eV": 0.25, "growth_for_these_energies": {"favours_the_defect": "most", "chemical_potentials_from_elements_at_0_K_eV": {"P": -0.04, "Se": -1.31}, "in_equilibrium_with": ["solid Pb₃P₂ from Alexandria", "solid PbP₇ from the Materials Project"]}}, "bader_charges": {"method": "Bader's partition of r²SCAN+rVV10's density in our DFT code, on VASP's structures and spins, in units of e. They are usually much smaller than formal charges.", "by_the_cell's_charge": {"−1": {"guest": -1.1, "atom_that_it_replaces": -0.96, "nearest_neighbours": [{"element": "Pb", "count": 6, "mean_charge": 0.9, "in_the_perfect_crystal": 0.96}]}}}, "second_code": {"method": "Our DFT code repeated the stable states in r²SCAN+rVV10 as single points on VASP's structures and spins, with its own PAW files and its own energies of the elements. It then searched each for a lower electronic state, with the spin free and the atoms held. The structures, the band edges, any change in a larger supercell and any hydrogen-like estimate are taken from the first calculation, so those aren't checked.", "formation_energy_from_the_elements_in_mid_gap": {"VASP_eV": 1.52, "dft_eV": 1.52, "difference_as_percent": -0.6}, "search_by_charge": {"−1": "It found no state more than 0.05 eV lower."}}}, "HSE06": {"method": {"name": "HSE06 supercell at one k-point, with the atoms relaxed from where r²SCAN+rVV10 left them after a search in PBEsol, and corrected for its size, with r²SCAN+rVV10's changes of energy in a larger supercell of 128 atoms at four k-points", "program": "Our DFT code, after the semilocal runs in VASP 6.6.1, with our own scripts for the search, the relaxations and the size correction", "known_error": "As it's run here, 22 levels of single acceptors were 0.12 eV from measured ones on average, or 29% of their mean depth. It gave no value for 2 more, which may be the harder ones. For impurities of all sorts it missed our pass mark in Ge, since it lacked over a fifth of the levels and it often mistook the change from one guest to another: 30 levels were 24% of the gap off on average, and mostly too high. The tests of the method as it's run here weren't blind: the calculation, and our rules for which values count, were refined after results on those cases had been seen, though nothing was fitted to them."}, "values": {"host_band_gap_eV": 0.72, "stable_charges": [0, -1], "transition_levels": [{"charges": "0/-1", "rests_on": "a hydrogen-like model with r²SCAN's band mass", "above_valence_band_eV": 0.0, "below_conduction_band_eV": 0.72, "kind": "shallow acceptor"}]}}, "DD-RSH-CAM": {"method": {"name": "DD-RSH-CAM supercell at one k-point, with the atoms relaxed from where r²SCAN+rVV10 left them after a search in PBEsol, and corrected for its size, with r²SCAN+rVV10's changes of energy in a larger supercell of 128 atoms at four k-points", "program": "Our DFT code, after the semilocal runs in VASP 6.6.1, with our own scripts for the search, the relaxations and the size correction", "known_error": "As it's run here, 20 levels of single acceptors were 0.53 eV from measured ones on average, or 122% of their mean depth, and mostly too deep. We count that as a miss. It gave no value for 4 more, which may be the harder ones. For impurities of all sorts it missed our pass mark in Ge, since it lacked over a fifth of the levels and it often mistook the change from one guest to another: 30 levels were 23% of the gap off on average, and mostly too high. The tests of the method as it's run here weren't blind: the calculation, and our rules for which values count, were refined after results on those cases had been seen, though nothing was fitted to them."}, "values": {"host_band_gap_eV": 0.54, "stable_charges": [0, -1], "transition_levels": [{"charges": "0/-1", "rests_on": "a hydrogen-like model with r²SCAN's band mass", "above_valence_band_eV": 0.0, "below_conduction_band_eV": 0.54, "kind": "shallow acceptor"}]}}}, "agreement": "The functionals r²SCAN+rVV10, HSE06 and DD-RSH-CAM agree that this defect can turn negative (an acceptor level), and that it is stable at a charge of 0 and −1. A level counts here however deep it is, and needn't dope the crystal. The one level that can be compared is (0/−1): r²SCAN+rVV10, HSE06 and DD-RSH-CAM make it shallow by the same hydrogen-like model, and differ by under 1% of the gap. These results aren't independent: the hybrids start from r²SCAN+rVV10's structures and spins, or from each other's, and try no other charge, and r²SCAN+rVV10 takes HSE06's band edges.", "formation_energy_from_the_elements_in_mid_gap": {"about": "The guest comes from its element at 0 K, and any atom that it replaces returns to its own, so no compound limits their chemical potentials. The Fermi level is in the middle of HSE06's gap, and each method has its own lowest charge there. The elements have r²SCAN's structures and magnetic orders in each method, but for weak moments and moves worth under 0.05 eV, and any change that r²SCAN found in a larger supercell is added in each. Unless it's noted otherwise, the r²SCAN and rev-vdW-DF2 values are VASP's, shifted by our DFT code's difference from it on single points in r²SCAN. The HSE06 value comes from the same code and supercells as its levels, with no dispersion forces. The rev-vdW-DF2 value comes from single points in VASP on r²SCAN's structures and spins, at each charge within 0.5 eV of the lowest in r²SCAN. HSE06's and rev-vdW-DF2's formation energies haven't been checked against measurements.", "r²SCAN+rVV10": {"program": "VASP, shifted towards our DFT code", "charge": -1, "energy_eV": 1.52}, "HSE06": {"program": "our DFT code", "charge": -1, "energy_eV": 1.51, "by_charge_with_fermi_level_at_valence_band_top_eV": {"−1": 1.87}}, "rev-vdW-DF2": {"program": "VASP, shifted towards our DFT code", "charge": -1, "energy_eV": 1.35}, "agreement": {"on_the_sign": "they agree", "spread_eV": 0.17, "spread_as_percent_of_the_mean_size": 12}}, "explaining_quantities": {"about": "These are for the first supercell, and the charges that came out stable, except those whose energy is only an estimate. Each functional relaxes from the last one's structure, and stops once it's predicted to gain under 8 meV more (16 in r²SCAN, after its first step), so distances may be a few hundredths of an Å off its own minimum, or still the last one's. One k-point can split bonds that should be equal, by as much as 6% for a soft centre in a narrow gap, and so a splitting of that size doesn't show a real distortion. A guest's move off its site may be false too. Orbitals are Kohn–Sham ones at the supercell's one k-point, which misses the band edges, and count from that functional's own valence-band top with no correction for the cell's charge, so they aren't transition levels. The nearest atoms needn't all be bonded.", "host_band_edges_on_r²SCAN+rVV10's_structure_with_the_mean_potentials_aligned": {"r²SCAN+rVV10": {"valence_band_top_eV": 0.0, "conduction_band_bottom_eV": 0.57}, "HSE06": {"valence_band_top_eV": -0.12, "conduction_band_bottom_eV": 0.6}}, "host_static_permittivity_in_r²SCAN_principal_values": [215.4, 215.4, 215.4], "r²SCAN+rVV10": {"moments_and_shares": "within VASP's atomic spheres", "nearest_atoms_of_the_replaced_atom_Å": {"Pb": [3.07, 3.07, 3.07, 3.07, 3.07, 3.07]}, "by_charge": {"-1": {"no_atom_moved_in_this_functional": true, "nearest_atoms_Å": {"Pb": [2.9, 2.9, 2.92, 2.92, 2.93, 2.93]}, "guest_off_its_site_Å": 0.0, "largest_move_of_a_host_atom_Å": 0.17, "the_cell's_moment_μB": 0, "highest_filled_orbital": {"eV": -0.25, "percent_on_the_guest": 6}, "lowest_empty_orbital": {"eV": 0.91, "percent_on_the_guest": 0}}}}, "HSE06": {"moments_and_shares": "Hirshfeld's and Voronoi's, in our DFT code", "nearest_atoms_of_the_replaced_atom_Å": {"Pb": [3.07, 3.07, 3.07, 3.07, 3.07, 3.07]}, "by_charge": {"-1": {"no_atom_moved_in_this_functional": true, "nearest_atoms_Å": {"Pb": [2.9, 2.9, 2.92, 2.92, 2.93, 2.93]}, "guest_off_its_site_Å": 0.0, "largest_move_of_a_host_atom_Å": 0.17, "the_cell's_moment_μB": 0, "highest_filled_orbital": {"eV": -0.3, "percent_on_the_guest": 9}, "lowest_empty_orbital": {"eV": 1.09, "percent_on_the_guest": 1}}}}, "DD-RSH-CAM": {"moments_and_shares": "Hirshfeld's and Voronoi's, in our DFT code", "nearest_atoms_of_the_replaced_atom_Å": {"Pb": [3.07, 3.07, 3.07, 3.07, 3.07, 3.07]}, "by_charge": {"-1": {"no_atom_moved_in_this_functional": true, "nearest_atoms_Å": {"Pb": [2.9, 2.9, 2.92, 2.92, 2.93, 2.93]}, "guest_off_its_site_Å": 0.0, "largest_move_of_a_host_atom_Å": 0.17, "the_cell's_moment_μB": 0, "highest_filled_orbital": {"eV": -0.33, "percent_on_the_guest": 8}, "lowest_empty_orbital": {"eV": 0.91, "percent_on_the_guest": 1}}}}}, "structure": {"host": {"relaxed_in": "r²SCAN+rVV10", "relaxed_by": "our DFT code", "cell": {"a": 6.141}, "sites": [["Pb", "4a", 0, 0, 0], ["Se", "4b", 0.5, 0.5, 0.5]], "starting_structure": "a measured one from the Crystallography Open Database"}, "defect_in_r²SCAN+rVV10": {"supercell_vectors_Å": [[9.211, 0.0, -9.211], [0.0, 9.211, -9.211], [9.211, 9.211, 0.0]], "the_16_nearest_atoms_from_the_guest_by_charge_Å": {"-1": [["Pb", 2.9, -0.01, -0.02], ["Pb", -0.02, -0.01, 2.9], ["Pb", -0.01, 2.92, -0.01], ["Pb", -2.92, 0.0, -0.01], ["Pb", -0.01, 0.0, -2.93], ["Pb", -0.01, -2.93, -0.01], ["Se", -3.07, 0.0, -3.07], ["Se", 0.01, -3.07, -3.07], ["Se", 3.07, -0.01, 3.07], ["Se", -3.07, 3.08, 0.01], ["Se", 3.08, 3.07, -0.01], ["Se", -3.07, -3.08, 0.01], ["Se", 0.01, 3.08, -3.07], ["Se", -0.01, 3.08, 3.08], ["Se", -0.01, -3.08, 3.08], ["Se", 3.08, -3.09, 0.0]]}}}, "notes": {"on all the methods": ["Charges from +1 to −1 were calculated, in a supercell of 54 atoms whose images lie 13.0 Å apart. There, at one mean-value k-point, away from Γ, VASP relaxed 23 defect structures with PBEsol, and then, with r²SCAN+rVV10, the best at each charge that the defect held. A relaxation stops, often at its first step in the second functional, once it is predicted to gain under 4 meV more in the first or 8 meV in the second (16 after its first step), and that gain is counted. One that runs out of steps may have up to 50 meV left. The size correction (after Kumagai and Oba) uses a static permittivity of over 200. Of the structures in PBEsol, 12 began from random distortions, at a charge of −1. Where PBEsol left other forms near the best there, the lowest few were relaxed in r²SCAN+rVV10 too. Last, one in PBEsol began from the best structure of a nearby charge. That stage found no clearly lower state that is counted.", "At a charge of −1, it has 6 Pb at 2.90 to 2.93 Å, where Se had 6 Pb at 3.07 Å.", "Only the nearest neighbours are listed, so longer bonds may be left out.", "Every value leaves out spin–orbit coupling, which in r²SCAN+rVV10 narrows the host's gap by 0.54 eV (95%).", "The host was relaxed with its symmetry kept. On a coarser k-mesh that both codes took, VASP's gap with the supercell's PAW files differs from our DFT code's in HSE06 by +0.020 eV (+2.7%), and in DD-RSH-CAM by +0.061 eV (+11.4%). The conduction-band bottom is set by our DFT code's gap, so depths below it from VASP's cells would change by as much against VASP's own.", "DD-RSH-CAM's share of exact exchange comes from the electronic permittivity in r²SCAN, and wasn't made self-consistent. Fitted to the screening in the random-phase approximation on r²SCAN's bands, its inverse range is 1.19 Å⁻¹.", "Spin–orbit coupling closes the host's gap in r²SCAN, or nearly does, and may invert its bands, so that gap's change may understate how far the edges move.", "The search can still miss a lower structure. In 91 settled defects of a random sample, twelve further random starting structures at each charge that they held lowered the least energy at some Fermi level by over 0.1 eV in 11, in r²SCAN's first supercell. The median of those falls was 0.4 eV (17% of the gap), and the largest 1.9 eV. Counting unstable charges too, 27 of 424 states fell by over 0.1 eV. This record's values include no such further random structures.", "To scale any error here, 0.1 eV is 14% of this crystal's gap in HSE06. The tests and other runs of ours that the methods' notes cite mostly used earlier builds of the programs."], "on r²SCAN+rVV10": ["Aligned by the mean electrostatic potential, HSE06's valence-band top lies 0.12 eV below r²SCAN+rVV10's, and its conduction-band bottom 0.03 eV above r²SCAN+rVV10's, whose gap is 0.57 eV with the supercell's settings. Unless it is said below, a deep level stays put while those edges move, so its depth changes by that edge's shift.", "With r²SCAN+rVV10, VASP also relaxed the states that are stable or nearly so in a larger supercell, of 128 atoms whose images lie 17.4 Å apart, and corrected them likewise. That changed their energies by −0.01 eV at −1. In that cell they and the perfect crystal were last relaxed with four k-points in place of one, which by itself changed their energies by up to 0.01 eV. The results include those changes, while the structures are the first cell's. Any other charge takes the change of the nearest one that was repeated. Counting from the valence-band top, the first cell alone gave (0/−1) shallow, under 0.01 eV from the valence-band top by a hydrogen-like model.", "The level (0/−1) is shallow: no deeper state of its hole was found by a search that began in PBEsol, and a hydrogen-like model with a calculated band mass of 0.15 free-electron masses binds it by under 0.01 eV.", "With the Fermi level at the valence-band top, the formation energy is 1.53 eV at a charge of +1. By these runs that charge is never stable, and in a larger cell the defect may not keep it.", "With the Fermi level less than 0.11 eV below the conduction-band bottom its energy is below zero, so it would form until it had pushed the Fermi level back.", "The chemical potentials rest on energies at 0 K in r²SCAN+rVV10, by our DFT code, of the elements, the host and any competing phases, each relaxed within its symmetry and searched for lower magnetic states in small cells. Those phases were picked from lists of known and predicted crystals by earlier calculations and learned potentials' estimates, so one may have been missed. Unmeasured cells that seem to be only the host with a little of the guest weren't counted.", "The potentials depend on a compound of which our lists have no measured structure. If it isn't really so stable, the defect would usually cost less."], "on HSE06": ["Our DFT code then relaxed the perfect cell and three of the defect's structures in HSE06, on the same lattice but without dispersion forces. The perfect cell's atoms hardly moved. The valence-band top is the perfect cell's highest level, moved by HSE06's step from its k-point to the true top, and the gap of 0.7 eV is HSE06's by our DFT code.", "At each structure's end our DFT code searched for a lower electronic state, with the net spin free. The atoms were held in that search, so it can miss a state that is lower only once they have moved. For the states that count it found none more than 0.03 eV lower.", "With r²SCAN+rVV10, VASP also relaxed the states that are stable or nearly so in a larger supercell, of 128 atoms whose images lie 17.4 Å apart, and corrected them likewise. That changed their energies by −0.01 eV at −1. In that cell they and the perfect crystal were last relaxed with four k-points in place of one, which by itself changed their energies by up to 0.01 eV. HSE06 wasn't run in that cell, and its energies at those charges are given the same changes. Any other charge takes the change of the nearest one that was repeated.", "As the Fermi level rises through the gap, the defect's charge goes from 0 to −1. (0/−1) is shallow: no deeper state of its hole was found, and a hydrogen-like model with a calculated band mass of 0.15 free-electron masses binds it by under 0.01 eV. No positive state was found to be stable in the gap (though the crossing (+1/−1) lies only 0.37 eV inside the valence band).", "Counting from the valence-band top, the study from r²SCAN+rVV10's energies, in the same gap, has (0/−1) shallow, under 0.01 eV from the valence-band top by a hydrogen-like model.", "At a charge of +1 it can rearrange, but the best such structure that was found misses being stable by 0.74 eV where it comes nearest: it has 1 Se at 2.36 Å and 4 Pb at 2.78 to 3.00 Å, where Se had 6 Pb at 3.07 Å (of which 2 Pb are now 3.86 to 3.95 Å away), and lies 1.0 Å off the site, and one Se atom has moved 0.9 Å towards the defect's site.", "The defect's own relaxation in HSE06 gained 0.02 eV at +1, 0.00 eV at 0 and 0.00 eV at −1.", "A shallow level's depth isn't the hybrid's own, since the model takes the mass and permittivity that the study in r²SCAN used."], "on DD-RSH-CAM": ["Our DFT code then relaxed the perfect cell and three of the defect's structures in DD-RSH-CAM, on the same lattice but without dispersion forces. The perfect cell's atoms hardly moved. The valence-band top is the perfect cell's highest level, moved by DD-RSH-CAM's step from its k-point to the true top, and the gap of 0.5 eV is DD-RSH-CAM's by our DFT code. DD-RSH-CAM's share of exact exchange falls from 100% at short range to 6% at long range, which is the inverse of the crystal's electronic permittivity, and is half way between at 0.4 Å.", "At each structure's end our DFT code searched for a lower electronic state, with the net spin free. The atoms were held in that search, so it can miss a state that is lower only once they have moved. For the states that count it found none more than 0.03 eV lower.", "With r²SCAN+rVV10, VASP also relaxed the states that are stable or nearly so in a larger supercell, of 128 atoms whose images lie 17.4 Å apart, and corrected them likewise. That changed their energies by −0.01 eV at −1. In that cell they and the perfect crystal were last relaxed with four k-points in place of one, which by itself changed their energies by up to 0.01 eV. DD-RSH-CAM wasn't run in that cell, and its energies at those charges are given the same changes. Any other charge takes the change of the nearest one that was repeated.", "As the Fermi level rises through the gap, the defect's charge goes from 0 to −1. (0/−1) is shallow: no deeper state of its hole was found, and a hydrogen-like model with a calculated band mass of 0.15 free-electron masses binds it by under 0.01 eV. No positive state was found to be stable in the gap.", "Counting from the valence-band top, the study from r²SCAN+rVV10's energies, in HSE06's gap of 0.7 eV, has (0/−1) shallow, under 0.01 eV from the valence-band top by a hydrogen-like model.", "In DD-RSH-CAM some of the charge is in a band at a charge of 0, so that state is left out.", "The defect's own relaxation in DD-RSH-CAM gained 0.01 eV at +1 and 0.00 eV at −1.", "These further numbers aren't settled. A state at a charge of 0 isn't counted, since some of the charge is in a band. If it is counted, then by DD-RSH-CAM's own states, at +1, 0 and −1, (0/−1) lies 0.20 eV inside the valence band. The energy of so spread a hole depends on the cell. At its one k-point, the perfect crystal's highest filled level lies 0.41 eV below the valence-band top, and the hole gains up to 0.10 eV by exchange with itself.", "A shallow level's depth isn't the hybrid's own, since the model takes the mass and permittivity that the study in r²SCAN used."]}, "run_times": ["HSE06 single point, with a search for lower states, in our DFT code (54 atoms): 208 s on 8 vCPUs (AMD EPYC).", "HSE06 relaxation, with a search for lower states, in our DFT code, 4 runs (54 atoms): 107 to 589 s each on 8 vCPUs (AMD EPYC, Intel Xeon).", "HSE06 band edges of the host in our DFT code (2 atoms): 6 s on 16 vCPUs (AMD EPYC).", "DD-RSH-CAM single point, with a search for lower states, in our DFT code (54 atoms): 393 s on 8 vCPUs (AMD EPYC).", "DD-RSH-CAM relaxation, with a search for lower states, in our DFT code, 4 runs (54 atoms): 129 to 1,114 s each on 8 vCPUs (AMD EPYC, Intel Xeon).", "DD-RSH-CAM band edges of the host in our DFT code (2 atoms): 6 s on 16 vCPUs (AMD EPYC).", "HSE06 single point of a reference in our DFT code, 2 runs (3 to 4 atoms): 9 to 17 s each on 8 vCPUs (AMD EPYC).", "r²SCAN+rVV10 single point, with a search for lower states, in our DFT code, 2 runs (54 atoms): 60 to 93 s each on 8 vCPUs (AMD EPYC, Intel Xeon).", "r²SCAN+rVV10 single point of a reference in our DFT code, 2 runs (3 to 4 atoms): 3 to 10 s each on 8 vCPUs (AMD EPYC, Intel Xeon)."]}